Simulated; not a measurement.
{"formula": "CrOF", "space_group": "Pmmn", "property": "relaxed structure and formation energy", "method": {"name": "r²SCAN+U+rVV10 (U = 1 eV on Cr)", "program": "dft", "known_error": "On oxides and halides with a U in our tests, it missed measured formation enthalpies by 0.03 eV per atom and volumes by 2% on average; but in 131 F-rich crystals, r²SCAN+rVV10, mostly without a U, made every volume smaller than the measured one, by 6% on average. Its competing phases and elements may have used any of our builds. Put on one zero, their energies agreed within 0.13 meV per atom in nine of ten, but about one magnetic run in fifty ended in another state."}, "notes": ["A learned potential took the relaxation's first steps, and DFT finished it. No distortion of lower symmetry was looked for, except any that an order of spins or orbitals brings, so the crystal may be unstable against one.", "The hull is built from a list of measured and predicted phases of these elements, in the same method. Most of those were relaxed by a learned potential and then loosely by DFT, which in a few left the potential's cell as it was.", "The energies of the metals with a U, and of O₂, F₂ and Cl₂, each have a shift that is fitted to measured formation enthalpies.", "In our tests on fluorides of Cr and Co, the method favoured the metal's higher valence by about 0.2 eV per metal atom, which bears on the energy above the hull.", "The formation energy is relative to Cr's fitted energy, O₂'s fitted energy and F₂'s fitted energy.", "The relaxed crystal is itself among the listed phases, one from the Materials Project.", "Its gap is called direct or indirect in the zone of the magnetic cell, which is twice as large as the crystal's primitive cell and folds its bands.", "In our tests on oxides, the gap in r²SCAN with a U missed measured ones by 0.5 eV on average, and was about as often too wide as too narrow.", "r²SCAN+U+rVV10 can choose the wrong magnetic order, or give one to a crystal that really has none."], "structure": {"origin_choice": 2, "cell": {"a": 2.993, "b": 3.878, "c": 5.535}, "sites": [["Cr", "2a", 0.25, 0.25, 0.1555], ["O", "2b", 0.25, 0.75, 0.0819], ["F", "2b", 0.25, 0.75, 0.6213]], "relaxed_in": "r²SCAN+U+rVV10 (U = 1 eV on Cr)", "before_relaxation": {"source": "a calculated one from the Materials Project", "space_group": "Pmmn", "origin_choice": 2, "cell": {"a": 2.997, "b": 3.885, "c": 5.679}, "sites": [["Cr", "2a", 0.25, 0.25, 0.1514], ["O", "2b", 0.25, 0.75, 0.08], ["F", "2b", 0.25, 0.75, 0.6303]]}}, "values": {"formation_energy_eV_per_atom": -2.636, "energy_above_hull_meV_per_atom": 43, "band_gap_eV": 2.44, "gap_is_direct": true, "least_direct_gap_eV": 2.44, "density_g_per_cm3": 4.5, "volume_Å3_per_atom": 10.71, "magnetic_order": "antiferromagnetic", "kind_of_order_is_decided_in_this_method": true, "net_moment_μB_per_formula_unit": 0.0, "dimensions_of_bonding": 2, "is_polar": false, "nearest_neighbours_Å": {"Cr–F": 1.94, "Cr–O": 1.98}, "neighbours": {"Cr": "2 F at 1.94 Å and 4 O (2 at 1.98 and 2 at 1.99 Å) [CrF₂O₄ octahedron, angles 81 to 101°]", "O": "4 Cr (2 at 1.98 and 2 at 1.99 Å)", "F": "2 Cr at 1.94 Å (101° apart)"}, "shortest_distances_of_other_pairs_Å": {"Cr–Cr": 2.99}, "lowest_mixture_of_other_formulas": [{"formula": "Cr2O3", "space_group": "R-3c", "share_of_atoms": 0.556, "formation_energy_eV_per_atom": -2.386, "structure_is_from": "the Materials Project"}, {"formula": "CrF3", "space_group": "R-3c", "share_of_atoms": 0.444, "formation_energy_eV_per_atom": -3.045, "structure_is_from": "the Materials Project"}], "energy_above_that_mixture_meV_per_atom": 43}, "notes_on_the_results": {"notes": ["Through its 4 O and 2 F, Cr shares edges with 6 Cr, and corners with 2 Cr (Cr–O–Cr 156°).", "The strongest bonds, judged by their lengths, form layers, and the shortest contact between those is F–F at 2.79 Å.", "An estimate puts this formula's other structure higher. It rests on a stored DFT result in the DFT code's r²SCAN+U, shifted by a fit to the scale of the DFT code's r²SCAN+U+rVV10. Only the shift depends on a structure that a learned potential relaxed. The nearest is in space group P2_1/c, and is estimated to lie about 35 meV per atom higher.", "Occupations of the d shells' natural orbitals, out of 1 for each spin, with U = 1 eV on Cr: Cr, majority 0.98 × 3, 0.31, 0.29 and minority 0.22, 0.21, 0.09, 0.08 × 2."]}, "run_times": {"relaxation_and_ground_state": ["r²SCAN+U+rVV10 single point (6 atoms, 120 k-points, spin-polarised): 5 s on 4 vCPUs (AMD EPYC 9R45).", "r²SCAN+U+rVV10 relaxation, 4 runs (6 atoms, spin-polarised): from 15 s (120 k-points, 9 steps) to 22 s (560 k-points, 2 steps) on 4 vCPUs (Intel Xeon), summing to 70 s.", "r²SCAN+U+rVV10 single point, 14 runs (light settings): from 5 s (6 atoms, 140 k-points) to 9 s (12 atoms, 72 k-points, spin-polarised) on 4 vCPUs (AMD EPYC), summing to 1.8 min.", "r²SCAN+U+rVV10 single point (24 atoms, 32 k-points, spin-polarised, light settings): 8 s on 16 vCPUs (AMD EPYC).", "r²SCAN+U+rVV10 relaxation (12 atoms, 280 k-points, spin-polarised, 5 steps): 14 s on 16 vCPUs (AMD EPYC).", "r²SCAN+U+rVV10 single point with band energies, 2 runs (12 atoms, 280 k-points, spin-polarised): 7 s (bands at 16 k-points) and 13 s (bands at 114 k-points) on 16 vCPUs (AMD EPYC).", "Together these used 23 vCPU-minutes."]}}